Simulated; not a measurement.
{"formula": "LiSr6Ru2O12", "space_group": "C2/m", "property": "Mössbauer parameters", "of": {"nucleus": "99Ru"}, "method": {"name": "r²SCAN", "program": "dft", "known_error": "In our tests its isomer shifts missed 11 measured ones by 0.06 mm/s on average, of a range of 1.9."}, "notes": ["The parameters are for atoms at rest. Velocities are for the γ ray of 89.4 keV. The coupling is eQVzz, for the excited level's tabulated quadrupole moment Q of +231 mb (Stone, IAEA, INDC(NDS)-0833, 2021).", "The hyperfine field rests on the calculated magnetic order, leaves out its orbital and dipolar parts, which can be as large, and isn't given as a value. In our tests on two oxides, with parallel spins, it was 0.9 and 2.9 times the measured one.", "The isomer shift is against Ru metal, from the density at the nucleus by a straight line that is fitted to the measured shifts of 11 sites. Four of those are complex ions, which we calculated in salts of our own choice. We haven't compared this nucleus's calculated couplings with measured ones.", "The gradients are those of the magnetic state, whose order, uneven filling of the orbitals or slight distortion can give a site a gradient or an asymmetry that the structure's symmetry forbids.", "The gradient at Ru depends on how its open d shell is filled, which spin–orbit coupling, left out here, can change. In our tests on four salts of Fe with nearly degenerate d orbitals, the splittings were mostly 1.6 to 3 times too large.", "The remaining notes are on the crystal's structure and ground state.", "Without a U, r²SCAN can turn an insulating oxide or halide with moments into a metal.", "r²SCAN can give a metal moments that are too large, or that the real one lacks, and can choose the wrong order."], "caution": "The crystal's structure or ground state is in some doubt; see the notes after the results.", "values": {"sites": {"Ru": {"isomer_shift_mm_per_s": 0.17, "quadrupole_coupling_mm_per_s": -0.07, "Vzz_1e21_V_per_m2": -0.95, "asymmetry": 0.09, "Vzz_axis": "at 49° to its shortest bond (to O)", "contact_hyperfine_field_T": null}}}, "structure": {"cell": {"a": 16.307, "b": 5.451, "c": 6.974, "beta": 112.91}, "sites": [["Li", "2a", 0, 0, 0], ["Sr", "4i", 0.1105, 0, 0.7151], ["Sr", "4i", 0.2057, 0, 0.2938], ["Sr", "4i", 0.4512, 0, 0.7083], ["Ru", "4i", 0.336, 0, 0.9992], ["O", "4e", 0.25, 0.25, 0], ["O", "4i", 0.0598, 0, 0.3495], ["O", "4i", 0.2828, 0, 0.6859], ["O", "4i", 0.3864, 0, 0.3095], ["O", "8j", 0.0855, 0.2566, 0.0026]], "relaxed_in": "r²SCAN", "starting_structure": "a guess, made by putting other elements into another crystal's structure, and relaxing or resizing it with learned potentials"}, "ground_state": {"method": "r²SCAN", "program": "dft", "energy_above_hull_meV_per_atom": 18, "magnetic_order": "antiferromagnetic"}, "notes_on_the_results": {"notes": ["At Ru the calculation gives a contact hyperfine field of size 40.2 T.", "By Löwdin's projections, Ru's d orbitals hold 6.00 electrons, and dxy + dx²−y² − (dxz + dyz)/2 − dz² is +0.03, with z along the axis of Vzz. These counts move charge from anions to cations, so they compare only between sites with like neighbours, and to about 0.03 electron. A positive imbalance makes Vzz more positive, but uneven p orbitals, which aren't counted, often outweigh it.", "The remaining notes are on the crystal's structure and ground state.", "The ground state's Fermi level lies about 0.3 eV below a gap of about 0.8 eV, with 2 holes between them for every 42 atoms.", "The ground state leaves out spin–orbit coupling, which is strong on Ru, and can change or remove the moments, and with them the order and any gap."]}, "run_times": {"this_property": ["r²SCAN single point with electric field gradients, 2 runs (42 atoms, spin-polarised): 82 s (100 k-points) and 2.8 min (168 k-points) on 16 vCPUs (Intel Xeon).", "r²SCAN single point (42 atoms, 168 k-points, spin-polarised): 2.9 min on 16 vCPUs (Intel Xeon).", "Together these used 1.9 vCPU-hours."]}}